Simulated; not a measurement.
{"formula": "Sc6PdAu5", "space_group": "Cmmm", "property": "plasma frequency and Fermi velocity", "method": {"name": "r²SCAN", "program": "The DFT code and BoltzTraP2 26.3.1", "known_error": "In our tests on 28 metals, its plasma frequencies missed the measured ones by 13% in the median and were mostly too high, most of all in the magnets Fe and FeSn, at 1.7 and 2.6 times the measured."}, "notes": ["BoltzTraP2 interpolated the bands from 7476 irreducible k-points. The sums over the Fermi surface are at 300 K, without spin–orbit coupling. The plasma frequency is Drude's, unscreened. All electrons are taken to have one mean free path λ, which isn't calculated. Correlations that make electrons heavier are left out."], "structure": {"cell": {"a": 4.749, "b": 14.312, "c": 6.763}, "sites": [["Sc", "4k", 0, 0, 0.2507], ["Sc", "8n", 0, 0.3342, 0.2462], ["Pd", "2b", 0.5, 0, 0], ["Au", "2c", 0.5, 0, 0.5], ["Au", "4i", 0, 0.1575, 0], ["Au", "4j", 0, 0.1713, 0.5]], "relaxed_in": "r²SCAN", "starting_structure": "a calculated one from the Alexandria database"}, "values": {"plasma_frequency_eV": 4.71, "rms_fermi_velocity_1e5_m_per_s": 5.34, "resistivity_times_mean_free_path_1e-16_ohm_m2": 12.6, "lowest_plasma_frequency_eV": 4.17, "highest_plasma_frequency_eV": 5.48, "resistivity_times_mean_free_path_along_best_axis_1e-16_ohm_m2": 9.9, "resistivity_times_mean_free_path_along_worst_axis_1e-16_ohm_m2": 15.3}, "ground_state": {"method": "r²SCAN", "program": "dft", "energy_above_hull_meV_per_atom": 5, "magnetic_order": "none"}, "notes_on_the_results": {"notes": ["The plasma frequency is 5.48 eV along c, 4.36 along a and 4.17 along b, with a root mean square of 4.71. On their own k-mesh, these sums have 0.57 states per eV and atom at the Fermi level.", "The resistivity times λ is 9.90 × 10⁻¹⁶ Ω m² along c, 14.1 along a and 15.3 along b, with a harmonic mean of 12.6."]}, "run_times": {"this_property": ["r²SCAN single point with band energies, 22 runs (12 atoms, 192 k-points): from 14 s (bands at 70 k-points) to 57 s (bands at 831 k-points) on 16 vCPUs (AMD EPYC), summing to 10 min.", "BoltzTraP2, band interpolation and Boltzmann transport, 5 runs (12 atoms, 11 bands): from 8 s (430 irreducible k-points) to 38 s (2,620 irreducible k-points) on 4 vCPUs (Intel Xeon), summing to 80 s.", "BoltzTraP2, band interpolation and Boltzmann transport (12 atoms, 11 bands, 7,476 irreducible k-points): 3.8 min on 32 vCPUs (AMD EPYC).", "Together these used 4.8 vCPU-hours."]}}